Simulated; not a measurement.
{"material": "amorphous SiO₂/largely crystalline HfO₂ with an oxide layer of 75% La and 25% Ga", "family": "dipole layers between amorphous silica and largely crystalline hafnia", "design": {"dopant": "La", "codopant": "Ga", "share": 25}, "added_cations_1e14_per_cm2": {"Ga": 1.81, "La": 5.44}, "method": "Learned potentials made this structure. NEP89 quenched the two films, and PET-MAD relaxed them, and then, with every mass set to 25 u, melted the middle of the stack at 5000 K, held it at 3200 K for 4.5 ps, cooled it to 1400 K in 9 ps and then to 100 K, and relaxed it. r²SCAN at 500 eV (PAW, Γ point, dipole correction) then relaxed it for up to 12 steps, towards 0.12 eV/Å. Atoms tagged 0 stayed where the potentials put them, and those tagged 2 moved as one body. The undoped stacks' and crystalline oxides' values were calculated beforehand in the DFT code, with the same PAW files. A threshold shift is the vacuum step of a blank, which is the same stack with a layer of HfO₂, less this stack's.", "check_against_measurements": "This method missed its check: for six elements, differences between mean shifts were 0.32 V off, where 0.25 was allowed and predicting no change gives 0.44. That supports a large change's direction, and not its size. The other quantities are unchecked. No measured shift was compared for Ga.", "limits": "There is no silicon channel, gate metal or fixed charge, and the layer was put at the interface by hand. The potentials have no explicit long-range electrostatics. PET-MAD's energies favour large dipoles more than r²SCAN's do, so it probably exaggerates differences between layers. The slab's free faces can set its gap. The melt's height is fixed by an assumed volume for each oxide, which the added thickness mostly repeats.", "note": "This is one small glass. Its step scatters from glass to glass by 0.6 to 1.2 V, depending on the layer, so only the mean of many is a prediction. A state's shares are as the DFT code divides it among the atoms, and another division would give other shares.", "zero_of_the_shifts": "The blank only adds HfO₂ to HfO₂, which should shift nothing, yet its vacuum step lies 0.26 ± 0.05 V from that of the stack with no layer, for an unknown cause. So the zero of these shifts is unsure by about that much, and those from the blank were mostly more negative than the measured ones.", "threshold_shift_of_all_cells_V": {"mean": -0.557, "standard_error": 0.062, "cells": 128, "mean_from_the_stack_with_no_layer": -0.292}, "r2SCAN": {"vacuum_step_hafnia_less_silica_eV": -1.248, "slab_gap_eV": 4.048, "highest_filled_state_shares": {"O": 0.96, "Si": 0.02, "Hf": 0.01, "La": 0.02, "Ga": 0.0}, "lowest_empty_state_shares": {"O": 0.4, "Si": 0.0, "Hf": 0.6, "La": 0.0, "Ga": 0.0}, "threshold_shift_V": -0.18, "largest_force_left_eV_per_angstrom": 0.082, "dopants": {"Ga": {"effective_coordination_number": 4.46, "oxygen_bond_angstrom": 1.89, "share_of_its_oxygens_on_Si": 0.22, "share_of_its_oxygens_on_Hf": 0.67}, "La": {"effective_coordination_number": 5.87, "oxygen_bond_angstrom": 2.461, "share_of_its_oxygens_on_Si": 0.48, "share_of_its_oxygens_on_Hf": 0.61}}, "Si_O_Si_bridges": 41, "oxygens_on_one_Si": 14, "O_O_bonds": 0}, "structure_from_the_learned_potentials": {"cell_angstrom": [10.5, 10.5, 29.0], "elements": "O Si Si Si O O O Si O O O Si Si O Si O Si Si Si O Si O O Si O O O Si Si O O O O O Si O O Si O O Si O O O O Si O O Si O O O O Si O Si O O O Si Si O O Si O O O O O O O O O O O O O O O Hf O O O Hf O O O Hf O O Hf O Hf O O O O Hf O O O Hf O O Hf O O Hf Hf Hf O O O Hf O Hf O O O O O Hf Hf Hf Hf O O O Hf Hf O O Hf O O O Hf Hf Hf O Hf O O O La O La Ga O La O O La La O O O La O O O Ga O O", "tags": "00111100000110111001000110100110001110100111110011010100111110001101111012212111111212121221211121122221122121122121221212122111122212221121222111111111111111111111", "positions_angstrom": [[3.377, 3.662, 5.706], [4.443, 4.417, 6.69], [7.099, 6.469, 8.928], [3.057, 10.086, 11.813], [4.134, 10.123, 10.634], [10.306, 5.899, 14.046], [4.053, 10.207, 8.155], [3.452, 9.07, 7.152], [10.32, 10.194, 5.52], [0.429, 7.787, 6.803], [9.6, 4.135, 7.018], [0.041, 0.666, 15.133], [4.808, 0.431, 9.421], [0.727, 4.237, 5.063], [6.359, 2.896, 14.634], [4.578, 2.027, 9.717], [0.991, 7.794, 11.067], [1.226, 7.245, 8.152], [0.24, 4.218, 8.136], [1.92, 6.468, 11.349], [5.361, 7.169, 6.635], [0.87, 9.965, 7.975], [9.397, 2.346, 5.029], [8.443, 8.03, 11.206], [0.763, 1.043, 9.912], [4.699, 8.564, 6.248], [8.389, 1.827, 10.658], [9.644, 3.925, 5.431], [10.428, 0.563, 8.65], [10.182, 10.288, 16.511], [9.028, 10.378, 9.07], [4.219, 6.012, 6.568], [7.773, 5.666, 7.662], [6.551, 6.678, 5.643], [1.466, 1.983, 11.011], [6.725, 1.319, 14.571], [10.055, 3.692, 9.518], [0.819, 9.331, 6.475], [5.236, 3.318, 13.537], [2.749, 7.837, 7.99], [1.814, 3.294, 5.909], [8.145, 7.516, 9.69], [2.418, 1.093, 12.01], [10.003, 10.009, 14.091], [4.418, 6.847, 12.256], [3.266, 5.701, 11.867], [6.019, 4.172, 6.298], [0.948, 5.666, 8.248], [7.921, 0.351, 10.128], [6.432, 0.279, 9.481], [9.992, 1.498, 7.397], [10.006, 7.869, 11.696], [1.41, 1.772, 5.499], [3.802, 3.466, 9.707], [2.364, 9.515, 6.024], [7.235, 5.285, 6.153], [1.839, 9.071, 11.562], [2.293, 3.092, 10.183], [0.666, 7.858, 9.511], [9.397, 3.135, 10.931], [4.365, 8.002, 13.484], [4.112, 3.984, 8.215], [5.928, 7.349, 8.163], [10.37, 1.303, 5.815], [6.579, 5.46, 10.035], [0.23, 2.65, 11.811], [1.483, 3.366, 7.507], [8.035, 9.697, 11.314], [3.955, 9.536, 13.04], [8.656, 4.19, 11.832], [4.06, 4.689, 10.824], [8.346, 4.826, 5.036], [1.791, 3.767, 19.709], [3.301, 5.236, 22.153], [10.3, 10.485, 22.15], [5.135, 6.297, 16.212], [6.8, 7.764, 21.963], [4.97, 1.25, 20.301], [6.464, 1.102, 18.259], [3.412, 7.697, 19.846], [3.327, 6.585, 18.17], [1.514, 6.943, 20.241], [6.968, 6.864, 17.993], [10.301, 3.762, 23.539], [8.308, 8.995, 19.686], [8.549, 2.469, 23.91], [7.072, 4.041, 18.406], [1.55, 1.099, 22.433], [0.165, 1.679, 18.135], [5.05, 7.721, 23.919], [3.301, 3.761, 23.536], [5.303, 9.017, 19.753], [5.052, 1.098, 22.433], [7.557, 7.401, 12.368], [1.897, 8.987, 16.531], [1.592, 1.267, 20.362], [3.299, 2.51, 21.95], [4.783, 10.391, 18.437], [2.965, 9.409, 18.89], [1.554, 4.909, 23.97], [3.3, 10.483, 22.147], [8.551, 6.354, 22.45], [1.55, 2.468, 23.904], [7.6, 3.947, 14.414], [9.609, 4.053, 14.762], [8.551, 10.165, 23.967], [10.301, 5.238, 22.157], [6.781, 7.67, 19.866], [10.3, 9.018, 23.546], [1.514, 0.076, 17.739], [1.192, 3.886, 15.144], [5.051, 2.467, 23.905], [10.293, 2.514, 21.952], [8.529, 5.454, 18.256], [5.051, 4.908, 23.969], [10.163, 7.92, 19.807], [10.292, 7.765, 21.964], [8.548, 7.722, 23.925], [5.742, 8.175, 14.295], [6.799, 2.512, 21.95], [5.068, 6.54, 20.356], [8.55, 1.102, 22.436], [6.573, 2.52, 19.697], [5.053, 6.35, 22.447], [6.802, 3.761, 23.538], [4.803, 3.656, 19.296], [0.274, 9.588, 19.001], [8.526, 1.73, 20.117], [3.331, 7.64, 16.416], [3.301, 9.017, 23.542], [6.803, 5.237, 22.155], [1.552, 10.164, 23.964], [0.016, 2.6, 19.861], [5.05, 10.164, 23.965], [1.548, 7.722, 23.917], [8.552, 4.91, 23.971], [5.118, 4.632, 17.426], [3.233, 2.443, 19.812], [6.801, 9.016, 23.545], [9.84, 4.321, 19.18], [1.551, 6.351, 22.447], [6.802, 10.484, 22.15], [3.298, 7.762, 21.962], [8.508, 6.466, 20.261], [6.639, 5.177, 12.255], [4.984, 9.006, 16.915], [7.542, 9.849, 13.869], [1.589, 5.568, 14.37], [2.817, 4.867, 13.185], [3.191, 2.758, 15.002], [7.924, 8.564, 15.874], [9.678, 2.021, 14.956], [8.66, 0.183, 18.16], [10.268, 7.942, 15.642], [3.306, 4.05, 16.943], [3.152, 7.464, 14.38], [9.328, 4.904, 16.505], [1.334, 5.045, 17.825], [1.616, 0.997, 15.482], [5.621, 3.236, 16.085], [10.04, 6.972, 18.038], [6.324, 7.751, 16.271], [3.274, 1.288, 18.05], [1.665, 6.447, 16.011]]}, "structure_after_r2SCAN": {"cell_angstrom": [10.5, 10.5, 29.0], "elements": "O Si Si Si O O O Si O O O Si Si O Si O Si Si Si O Si O O Si O O O Si Si O O O O O Si O O Si O O Si O O O O Si O O Si O O O O Si O Si O O O Si Si O O Si O O O O O O O O O O O O O O O Hf O O O Hf O O O Hf O O Hf O Hf O O O O Hf O O O Hf O O Hf O O Hf Hf Hf O O O Hf O Hf O O O O O Hf Hf Hf Hf O O O Hf Hf O O Hf O O O Hf Hf Hf O Hf O O O La O La Ga O La O O La La O O O La O O O Ga O O", "tags": "00111100000110111001000110100110001110100111110011010100111110001101111012212111111212121221211121122221122121122121221212122111122212221121222111111111111111111111", "positions_angstrom": [[3.377, 3.662, 5.706], [4.443, 4.417, 6.69], [7.087, 6.457, 8.919], [3.038, 10.011, 11.799], [4.142, 10.121, 10.647], [9.788, 5.676, 13.886], [4.053, 10.207, 8.155], [3.452, 9.07, 7.152], [10.32, 10.194, 5.52], [0.429, 7.787, 6.803], [9.6, 4.135, 7.018], [-0.481, 0.351, 14.8], [4.804, 0.422, 9.419], [0.727, 4.237, 5.063], [5.773, 2.716, 14.412], [4.572, 2.014, 9.703], [0.902, 7.771, 11.016], [1.226, 7.245, 8.152], [0.24, 4.218, 8.136], [1.736, 6.383, 11.222], [5.361, 7.169, 6.635], [0.87, 9.965, 7.975], [9.397, 2.346, 5.029], [8.373, 8.028, 11.198], [0.746, 0.971, 9.939], [4.699, 8.564, 6.248], [8.387, 1.804, 10.596], [9.644, 3.925, 5.431], [10.428, 0.563, 8.65], [9.589, 10.078, 16.214], [9.029, 10.352, 9.045], [4.219, 6.012, 6.568], [7.773, 5.666, 7.662], [6.551, 6.678, 5.643], [1.452, 1.924, 11.01], [6.182, 1.146, 14.414], [10.018, 3.731, 9.542], [0.819, 9.331, 6.475], [4.678, 3.066, 13.276], [2.749, 7.837, 7.99], [1.814, 3.294, 5.909], [8.115, 7.496, 9.681], [2.38, 1.02, 12.026], [9.451, 9.642, 13.841], [4.133, 6.702, 12.276], [3.009, 5.573, 11.828], [6.019, 4.172, 6.298], [0.948, 5.666, 8.248], [7.911, 0.325, 10.09], [6.422, 0.284, 9.442], [9.992, 1.498, 7.397], [9.932, 7.83, 11.661], [1.41, 1.772, 5.499], [3.765, 3.429, 9.686], [2.364, 9.515, 6.024], [7.235, 5.285, 6.153], [1.825, 8.998, 11.521], [2.261, 3.003, 10.135], [0.602, 7.894, 9.461], [9.37, 3.097, 10.942], [4.064, 7.828, 13.511], [4.112, 3.984, 8.215], [5.928, 7.349, 8.163], [10.37, 1.303, 5.815], [6.559, 5.422, 10.006], [0.223, 2.615, 11.793], [1.483, 3.366, 7.507], [7.946, 9.672, 11.268], [3.926, 9.406, 13.016], [8.583, 3.995, 12.003], [3.941, 4.657, 10.802], [8.346, 4.826, 5.036], [1.107, 3.288, 19.456], [2.629, 4.725, 21.939], [9.628, 9.974, 21.936], [4.463, 6.003, 16.061], [6.128, 7.252, 21.748], [4.309, 0.751, 20.095], [5.8, 0.639, 18.035], [2.773, 7.114, 19.638], [2.78, 5.952, 17.999], [0.85, 6.459, 20.032], [6.337, 6.394, 17.776], [9.629, 3.251, 23.324], [7.652, 8.499, 19.453], [7.877, 1.957, 23.696], [6.375, 3.619, 18.226], [0.878, 0.588, 22.218], [-0.453, 1.244, 17.928], [4.377, 7.21, 23.704], [2.629, 3.25, 23.321], [4.592, 8.49, 19.597], [4.38, 0.587, 22.218], [7.429, 7.379, 12.31], [1.158, 8.653, 16.18], [0.922, 0.768, 20.153], [2.627, 1.998, 21.735], [4.152, 9.926, 18.301], [2.366, 8.65, 18.364], [0.882, 4.397, 23.755], [2.628, 9.972, 21.932], [7.878, 5.843, 22.235], [0.878, 1.957, 23.689], [7.022, 3.754, 14.156], [9.072, 3.711, 14.337], [7.879, 9.654, 23.752], [9.629, 4.727, 21.943], [6.142, 7.177, 19.661], [9.627, 8.507, 23.331], [0.835, -0.382, 17.532], [0.631, 3.573, 14.86], [4.378, 1.956, 23.69], [9.621, 2.002, 21.737], [7.892, 4.94, 17.933], [4.379, 4.396, 23.754], [9.497, 7.388, 19.566], [9.619, 7.254, 21.749], [7.876, 7.211, 23.71], [5.504, 7.764, 14.217], [6.127, 2.0, 21.736], [4.436, 5.998, 20.142], [7.878, 0.59, 22.221], [5.909, 2.058, 19.466], [4.38, 5.839, 22.232], [6.13, 3.249, 23.323], [4.134, 3.174, 19.13], [-0.383, 9.056, 18.707], [7.856, 1.249, 19.886], [2.709, 7.366, 16.416], [2.628, 8.505, 23.327], [6.13, 4.725, 21.94], [0.88, 9.652, 23.749], [-0.665, 2.134, 19.646], [4.377, 9.652, 23.75], [0.876, 7.211, 23.702], [7.88, 4.398, 23.756], [4.395, 4.33, 17.301], [2.56, 1.99, 19.607], [6.128, 8.505, 23.33], [9.156, 3.827, 18.91], [0.878, 5.84, 22.232], [6.129, 9.972, 21.936], [2.626, 7.25, 21.747], [7.852, 5.972, 20.043], [6.399, 5.189, 12.207], [4.464, 8.68, 16.717], [7.036, 9.677, 13.788], [1.051, 5.262, 14.172], [2.413, 4.727, 13.067], [2.677, 2.42, 14.708], [7.38, 8.381, 15.94], [9.151, 1.691, 14.474], [7.992, -0.324, 17.882], [9.681, 7.614, 15.419], [2.676, 3.505, 16.782], [2.789, 7.489, 14.366], [8.721, 4.387, 16.203], [0.65, 4.471, 17.455], [1.088, 0.69, 15.06], [5.033, 3.082, 15.84], [9.406, 6.457, 17.798], [5.779, 7.403, 16.14], [2.604, 0.731, 17.927], [1.204, 6.097, 15.804]]}, "run_times": ["melt and quench of 2 cells with the learned potential PET-MAD, 64 runs (164 atoms): 2,234 to 7,259 s each on 4 vCPUs (AMD EPYC, Intel Xeon).", "r²SCAN relaxation, 128 runs (164 atoms): 120 to 1,363 s each on 16 vCPUs (AMD EPYC, Intel Xeon).", "HSE06 single point, 4 runs (164 atoms): 431 to 812 s each on 16 vCPUs (AMD EPYC, Intel Xeon)."]}